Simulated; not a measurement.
{"formula": "CsRb2K(TeO3)2", "space_group": "P321", "property": "refractive index and optical absorption", "method": {"name": "r²SCAN by independent particles, moved to HSE06's gap, without excitons, local fields, phonons or spin–orbit coupling", "program": "dft", "known_error": "In our tests on 54 crystals with direct gaps over 1.2 eV, it missed the refractive index measured below the gap by 3% on average, while Abbe numbers were about a quarter too high, and absorption near the edge was often only half the measured."}, "notes": ["If p, d or f levels of Te form a band edge, spin–orbit coupling mixes them, which can brighten a weak or forbidden transition, though not one that parity forbids.", "Coordinates of k are in the reciprocal axes of the conventional cell.", "The remaining notes are on the crystal's structure and ground state.", "The gap in r²SCAN is typically 20 to 30% too narrow, by our tests."], "structure": {"cell": {"a": 6.497, "c": 7.763}, "sites": [["Cs", "1a", 0, 0, 0], ["Rb", "2d", "1/3", "2/3", 0.3692], ["K", "1b", 0, 0, 0.5], ["Te", "2d", "1/3", "2/3", 0.822], ["O", "6g", 0.1361, 0.7566, 0.7131]], "relaxed_in": "r²SCAN", "starting_structure": "a calculated one from the Open Quantum Materials Database"}, "values": {"refractive_index_at_long_wavelengths": 1.7, "electronic_permittivity": 2.9, "refractive_index_at_589_nm": 1.74, "refractive_index_at_589_nm_by_polarisation": {"across c": 1.77, "along c": 1.68}, "birefringence_at_long_wavelengths": 0.081, "birefringence_at_589_nm": 0.092, "abbe_number": 29, "onset_of_direct_absorption_at_1_per_μm_eV": 4.86, "onset_above_band_gap_eV": 0.21, "onset_of_direct_absorption_at_10_per_μm_eV": 4.93, "direct_absorption_at_589_nm_per_μm": 0, "efficiency_of_an_ideal_solar_cell_0.5_μm_thick_by_direct_absorption_percent": 0.0}, "ground_state": {"method": "r²SCAN", "program": "dft", "energy_above_hull_meV_per_atom": 11, "magnetic_order": "none"}, "notes_on_the_results": {"notes": ["Every transition is moved up by 0.82 eV, which makes the least direct gap 4.86 eV, as in HSE06. The band gap in HSE06 is 4.65 eV, and without phonons nothing is absorbed between the two.", "The transition across r²SCAN's least direct gap, at a point near k = (0.33, 0.33, 0.11), is weak: its Kane energy 2|p|²/m is 0.74 eV, as a mean over polarisations (1.1 across c and 0.00 along c). That is summed over the 2 transitions within about 0.03 eV of the lowest. The first transition at that point whose mean Kane energy is 1 eV or more lies 1.10 eV higher. But absorption is strong just above that gap, so the transition across the least direct gap doesn't describe the edge.", "The polarisations' onsets lie close together: their spread, from where one reaches 1 per μm to where all do, is 0.07 eV.", "Up to 12 eV, the mean ε₂, smoothed by 0.1 eV, has 7 peaks, of which the lowest in energy and the most prominent are 2.2 at 5.2 eV, 2.5 at 7.2 eV, 3.3 at 8.5 eV and 3.1 at 10.4 eV.", "The onsets share the error of HSE06's gap. In our tests on crystals other than halides to which it gave 4 to 6 eV, HSE06 missed 14 measured band gaps by 0.4 eV on average, nearly always too narrow, and 28 edges of absorption by as much, either way."]}, "run_times": {"this_property": ["HSE06 single point with band energies (12 atoms, 18 k-points, bands at 5 k-points): 30 s on 16 vCPUs (Intel Xeon).", "r²SCAN single point with independent-particle optics (12 atoms, 72 k-points, 105 bands, k·p interpolation between the k-points): 64 s on 4 vCPUs (Intel Xeon).", "r²SCAN single point with independent-particle optics (12 atoms, 72 k-points, 1 k-point for the optics, 27 empty bands): 24 s on 4 vCPUs (Intel Xeon).", "Together these used 14 vCPU-minutes."]}}